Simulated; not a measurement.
{"formula": "K3Ag2PdF9", "space_group": "P-3m1", "property": "band gap", "method": {"name": "HSE06, without phonons or spin–orbit coupling, but for the values that name the coupling", "program": "dft", "known_error": "We have no test on such crystals, and in our tests on nine compounds of Pd, Pt or Ir without moments, none an oxide, fluoride or chloride, HSE06 missed the measured gap by 0.3 eV on average, either way."}, "notes": ["The change that spin–orbit coupling makes to the gap is from HSE06 made self-consistent with it."], "structure": {"cell": {"a": 6.114, "c": 7.482}, "sites": [["K", "1a", 0, 0, 0], ["K", "2d", "1/3", "2/3", 0.2846], ["Ag", "2d", "1/3", "2/3", 0.8177], ["Pd", "1b", 0, 0, 0.5], ["F", "3e", 0.5, 0, 0], ["F", "6i", 0.1538, 0.8462, 0.6552]], "relaxed_in": "r²SCAN", "starting_structure": "a calculated one from the Alexandria database"}, "values": {"band_gap_eV": 0.5, "gap_type": "direct", "valence_top_at": "L", "conduction_bottom_at": "L", "least_direct_gap_eV": 0.5, "band_gap_with_spin_orbit_eV": 0.49, "least_direct_gap_with_spin_orbit_eV": 0.49}, "ground_state": {"method": "r²SCAN", "program": "dft", "energy_above_hull_meV_per_atom": 18, "band_gap_eV": 0.11, "magnetic_order": "none"}, "run_times": {"this_property": ["HSE06 single point with band energies, 4 runs (15 atoms): from 20 s (36 k-points, bands at 3 k-points) to 67 s (100 k-points, bands at 5 k-points) on 16 vCPUs (Intel Xeon), summing to 2.6 min.", "HSE06 single point, 2 runs (15 atoms): 21 s (36 k-points) and 23 s (100 k-points) on 16 vCPUs (Intel Xeon).", "r²SCAN+SOC single point with band energies (15 atoms, 4×4×4 k-mesh, with a search for the band edges over many further k-points): 17 s on 16 vCPUs (Intel Xeon).", "HSE06+SOC single point with band energies, 2 runs (15 atoms, 36 k-points): 2.2 min (bands at 1 k-point) and 2.9 min (bands at 6 k-points) on 32 vCPUs (Intel Xeon).", "Together these used 3.7 vCPU-hours."]}}